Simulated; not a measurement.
{"formula": "BaMn(PO4)2", "space_group": "C2/m", "property": "orbital make-up of the electronic states", "method": {"name": "r²SCAN+U (U = 1.7 eV on Mn), with Löwdin's projections of the states", "program": "our DFT code", "known_error": "In our tests on eleven compounds of Cr to Ni, VASP's U, which acts on other orbitals than our DFT code's, gave the d states 1 to 9 points more of the valence edge, in one made the lowest empty state another band's, and moved the d states' centre up by up to 0.4 eV and the anion's p down by up to 0.6 in the five where those were compared, while another choice of orbitals often changes a share by 10 to 60% of itself."}, "notes": ["Our DFT code projects the states on free atoms' orbitals, made orthogonal by Löwdin's method, and our own script averages over energy, so counts and shares are approximate.", "A shell's centre is the mean energy of the middle 80% of its filled states, over all its element's atoms, and its marks are the means around their 10% and 90% points. Its count includes its share of the bonds, so a formally empty shell has one too.", "What a shell has below the lowest energy that is counted, as in the 2s bands of N, O and F, is left out, so its count can be short.", "Energies are from the valence-band top, and states are counted down to −12 eV, or −17 for Ba 5p. A shell may have gaps between its marks, so its centre is a mean and needn't be a level. Weight in a distant band can pull a mark far out, and the centre too.", "The U lowers the filled states of the shell that it acts on and raises the empty ones, so these figures depend on its size.", "The shares of the highest filled and the lowest empty state are means over any states that are degenerate with them. Those within 0.3 eV can differ, since a flatter band nearby can outweigh that state.", "The rest of the states lies in shells that aren't named, such as most elements' outer s, or in no orbital, as between the atoms. Most metals' empty p shells aren't projected on, so their neighbours' counts and shares take in part of that weight.", "The empty d shell of Ba is projected on for the shares, and not for the counts.", "The d shell of Ba is wide enough to take in part of the neighbours' states, so its weight in the filled states can be too high.", "These states are calculated without spin–orbit coupling, which would split Ba 5p.", "The remaining notes are on the crystal's structure and ground state.", "In our tests on oxides, the gap in r²SCAN with a U missed measured ones by 0.5 eV on average, and was about as often too wide as too narrow.", "r²SCAN+U can choose the wrong magnetic order, or give one to a crystal that really has none."], "values": {"filled_shells": {"Ba 5p": {"electrons_per_atom": 6.0, "centre_eV": -10.13, "lower_mark_eV": -10.2, "upper_mark_eV": -9.0}, "Mn 3d": {"electrons_per_atom": 4.7, "centre_eV": -4.21, "lower_mark_eV": -6.7, "upper_mark_eV": -1.3}, "P 3p": {"electrons_per_atom": 1.0, "centre_eV": -4.97, "lower_mark_eV": -6.7, "upper_mark_eV": -2.3}, "O 2p": {"electrons_per_atom": 5.0, "centre_eV": -2.79, "lower_mark_eV": -6.6, "upper_mark_eV": -0.5}}, "shares_within_0.3_eV_of_the_valence_band_top_percent": {"O 2p": 94, "Mn 3d": 4, "the rest": 1}, "shares_within_0.3_eV_of_the_conduction_band_bottom_percent": {"Mn 3d": 54, "O 2p": 35, "P 3p": 2, "Ba 5d": 1, "the rest": 9}, "shares_of_the_highest_filled_state_percent": {"O 2p": 98, "Mn 3d": 1, "the rest": 1}, "shares_of_the_lowest_empty_state_percent": {"Mn 3d": 55, "O 2p": 34, "P 3p": 2, "Ba 5d": 1, "the rest": 9}}, "structure": {"cell": {"a": 7.984, "b": 5.127, "c": 7.693, "beta": 95.08}, "sites": [["Ba", "2a", 0, 0, 0], ["Mn", "2c", 0, 0, 0.5], ["P", "4i", 0.3703, 0, 0.6955], ["O", "4i", 0.2313, 0, 0.5466], ["O", "4i", 0.3175, 0, 0.8798], ["O", "8j", 0.0172, 0.2546, 0.3227]], "relaxed_in": "r²SCAN+U (U = 1.7 eV on Mn)", "starting_structure": "a calculated one, made by putting other elements into a structure from the Materials Project or the Crystallography Open Database and relaxing it with the learned potential PET-OMat"}, "ground_state": {"method": "r²SCAN+U", "program": "our DFT code", "energy_above_hull_meV_per_atom": 0, "magnetic_order": "antiferromagnetic"}, "notes_on_the_results": {"notes": ["The highest energy at which Ba 5p holds most of the states is −10.03 eV, and the next band begins 1.10 eV above that."]}, "run_times": {"this_property": ["Our DFT code, r²SCAN+U single point with density of states, 2 runs (24 atoms, 96 k-points, 768-point k-mesh for the density of states, spin-polarised): 1.9 to 5.3 min each on 16 vCPUs (AMD EPYC).", "Of these, the runs added for the analysis of the shells (methods run: r²SCAN+U) used 85 vCPU-minutes.", "Of these, the runs added for the analysis of the band edges (methods run: r²SCAN+U) used 31 vCPU-minutes.", "A calculation may also rest on runs that weren't added for it."]}}